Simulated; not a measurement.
{"material": "amorphous SiO₂/largely crystalline HfO₂ with an oxide layer of 75% Lu and 25% Ca", "family": "dipole layers between amorphous silica and largely crystalline hafnia", "design": {"dopant": "Ca", "codopant": "Lu", "share": 75}, "added_cations_1e14_per_cm2": {"Ca": 1.81, "Lu": 5.44}, "method": "Learned potentials made this structure. NEP89 quenched the two films, and PET-MAD relaxed them, and then, with every mass set to 25 u, melted the middle of the stack at 5000 K, held it at 3200 K for 4.5 ps, cooled it to 1400 K in 9 ps and then to 100 K, and relaxed it. r²SCAN at 500 eV (PAW, Γ point, dipole correction) then relaxed it for up to 12 steps, towards 0.12 eV/Å. Atoms tagged 0 stayed where the potentials put them, and those tagged 2 moved as one body. The undoped stacks' and crystalline oxides' values were calculated beforehand in the DFT code, with the same PAW files. A threshold shift is the vacuum step of a blank, which is the same stack with a layer of HfO₂, less this stack's.", "check_against_measurements": "This method missed its check: for six elements, differences between mean shifts were 0.32 V off, where 0.25 was allowed and predicting no change gives 0.44. That supports a large change's direction, and not its size. The other quantities are unchecked. No measured shift was compared for Ca. No measured shift was compared for Lu.", "limits": "There is no silicon channel, gate metal or fixed charge, and the layer was put at the interface by hand. The potentials have no explicit long-range electrostatics. PET-MAD's energies favour large dipoles more than r²SCAN's do, so it probably exaggerates differences between layers. The slab's free faces can set its gap. The melt's height is fixed by an assumed volume for each oxide, which the added thickness mostly repeats.", "note": "This is one small glass. Its step scatters from glass to glass by 0.6 to 1.2 V, depending on the layer, so only the mean of many is a prediction. A state's shares are as the DFT code divides it among the atoms, and another division would give other shares.", "zero_of_the_shifts": "The blank only adds HfO₂ to HfO₂, which should shift nothing, yet its vacuum step lies 0.26 ± 0.05 V from that of the stack with no layer, for an unknown cause. So the zero of these shifts is unsure by about that much, and those from the blank were mostly more negative than the measured ones.", "threshold_shift_of_all_cells_V": {"mean": -0.442, "standard_error": 0.078, "cells": 128, "mean_from_the_stack_with_no_layer": -0.178}, "r2SCAN": {"vacuum_step_hafnia_less_silica_eV": -2.007, "slab_gap_eV": 3.886, "highest_filled_state_shares": {"O": 0.94, "Si": 0.04, "Hf": 0.0, "Lu": 0.0, "Ca": 0.02}, "lowest_empty_state_shares": {"O": 0.4, "Si": 0.0, "Hf": 0.6, "Lu": 0.0, "Ca": 0.0}, "threshold_shift_V": 0.669, "largest_force_left_eV_per_angstrom": 0.062, "dopants": {"Ca": {"effective_coordination_number": 4.49, "oxygen_bond_angstrom": 2.351, "share_of_its_oxygens_on_Si": 0.5, "share_of_its_oxygens_on_Hf": 0.5}, "Lu": {"effective_coordination_number": 4.78, "oxygen_bond_angstrom": 2.176, "share_of_its_oxygens_on_Si": 0.59, "share_of_its_oxygens_on_Hf": 0.59}}, "Si_O_Si_bridges": 41, "oxygens_on_one_Si": 14, "O_O_bonds": 0}, "structure_from_the_learned_potentials": {"cell_angstrom": [10.5, 10.5, 29.0], "elements": "O Si O O O O Si O O O Si O O O Si O O Si O Si O Si O O O Si O Si Si O Si Si O O O O Si O O O O O Si O O O O O Si Si Si Si O O O O O O O O Si O O Si Si Si O O Si O Si O Hf O O O Hf Hf Hf O O O Hf Hf O O O Hf Hf O O Hf O O O O Hf O O Hf Hf Hf O O O O O O Hf O Hf O O O O O Hf O Hf Hf O Hf O Hf O O O O O O Hf O Hf O O O O O Hf Hf O O O O O O O O O Lu O O O O O Ca Lu Lu Lu O Ca Lu Lu", "tags": "1010111101100101101110101000101111011100001000010010101001000001011011002222222111221221121211111221122211222111212121212121212122112212121112111111111111111111111", "positions_angstrom": [[5.351, 1.936, 16.896], [9.276, 6.598, 8.807], [1.27, 10.162, 9.836], [2.996, 5.014, 5.09], [0.302, 6.474, 12.22], [6.944, 9.79, 10.859], [9.502, 7.259, 11.517], [6.091, 8.964, 13.262], [1.563, 6.036, 6.821], [6.999, 4.151, 14.136], [0.017, 10.09, 10.797], [9.256, 2.443, 7.375], [2.486, 1.594, 8.814], [2.321, 10.458, 18.116], [8.118, 1.306, 7.264], [9.232, 0.475, 10.301], [3.206, 6.416, 11.572], [5.619, 5.34, 8.361], [3.491, 0.622, 11.206], [2.769, 0.34, 9.828], [9.464, 3.808, 10.836], [3.418, 9.474, 7.344], [3.311, 0.668, 15.699], [8.483, 7.932, 8.289], [6.428, 4.687, 16.828], [4.455, 5.193, 5.793], [5.246, 6.572, 5.431], [1.819, 4.564, 6.158], [4.706, 1.406, 15.453], [4.248, 5.209, 7.451], [0.553, 1.612, 12.535], [0.452, 3.569, 10.282], [0.98, 2.273, 11.128], [8.886, 6.318, 10.341], [0.328, 7.123, 8.754], [5.66, 7.491, 11.184], [6.012, 8.186, 14.757], [1.519, 4.735, 10.673], [0.644, 3.569, 8.662], [4.739, 2.2, 7.507], [10.146, 8.079, 6.379], [4.772, 8.794, 6.768], [6.757, 8.483, 11.845], [6.522, 4.073, 7.842], [7.016, 1.912, 6.23], [3.622, 9.763, 8.947], [6.17, 6.789, 7.889], [7.061, 1.811, 11.331], [5.922, 2.996, 6.751], [5.887, 7.631, 6.516], [7.62, 0.73, 10.242], [8.675, 8.676, 6.863], [10.068, 8.572, 10.871], [8.685, 10.321, 6.912], [0.493, 0.012, 12.294], [0.257, 4.085, 6.054], [2.465, 3.141, 6.679], [9.176, 10.438, 15.647], [2.119, 8.528, 7.197], [7.323, 1.287, 8.678], [10.026, 3.853, 7.508], [3.101, 0.407, 6.611], [5.366, 3.873, 5.491], [4.8, 6.121, 11.261], [0.922, 7.451, 7.26], [5.718, 5.166, 14.024], [4.361, 4.987, 14.872], [9.201, 5.213, 7.908], [1.781, 5.67, 11.918], [5.16, 5.315, 9.902], [3.167, 1.871, 7.359], [7.318, 8.254, 6.025], [9.699, 2.571, 22.38], [8.344, 9.575, 23.841], [3.094, 6.071, 23.851], [8.344, 6.07, 23.842], [9.712, 6.07, 22.374], [7.042, 4.318, 23.48], [9.712, 9.572, 22.372], [7.218, 8.658, 15.763], [1.007, 2.819, 16.5], [1.857, 5.74, 15.966], [1.797, 7.82, 23.481], [7.049, 7.821, 23.472], [9.646, 4.318, 14.432], [8.286, 0.835, 21.89], [5.894, 2.573, 23.909], [0.323, 2.828, 18.367], [3.038, 7.963, 19.772], [3.036, 4.313, 21.9], [9.494, 6.15, 16.32], [1.789, 0.823, 23.488], [6.422, 4.982, 19.455], [1.701, 9.657, 20.307], [3.739, 6.082, 20.242], [9.332, 8.079, 18.043], [5.641, 3.494, 18.244], [0.642, 2.571, 23.91], [5.565, 4.318, 22.096], [8.164, 4.261, 19.824], [2.926, 4.233, 19.767], [4.46, 6.071, 22.378], [0.316, 4.318, 22.097], [5.904, 6.076, 23.9], [3.826, 4.406, 17.964], [1.828, 2.374, 19.601], [3.048, 7.823, 21.896], [5.564, 0.825, 22.096], [4.447, 2.572, 22.387], [9.551, 2.662, 20.246], [3.029, 0.685, 19.81], [4.316, 2.62, 20.06], [5.905, 9.57, 23.902], [9.236, 4.263, 18.016], [5.574, 7.823, 22.084], [5.889, 0.463, 14.887], [7.042, 0.824, 23.479], [7.212, 2.484, 19.143], [4.459, 9.573, 22.38], [8.433, 0.872, 19.701], [3.085, 2.574, 23.869], [0.439, 9.479, 18.696], [8.286, 4.312, 21.892], [10.313, 6.196, 18.298], [0.652, 6.074, 23.904], [1.408, 2.024, 13.832], [3.093, 9.574, 23.852], [9.438, 9.63, 20.245], [0.316, 0.825, 22.097], [3.034, 0.835, 21.901], [0.357, 5.909, 14.64], [4.312, 9.594, 20.228], [1.791, 4.318, 23.487], [8.336, 2.573, 23.86], [0.767, 8.968, 16.656], [0.326, 7.822, 22.087], [5.374, 5.146, 12.423], [8.299, 7.823, 21.887], [9.373, 8.481, 15.952], [8.183, 4.391, 15.958], [10.007, 0.9, 18.35], [0.652, 9.568, 23.903], [1.153, 4.73, 18.907], [1.851, 4.969, 13.381], [9.252, 6.048, 20.026], [9.522, 1.922, 13.082], [8.135, 7.699, 12.298], [1.196, 7.492, 19.022], [6.379, 6.611, 14.424], [3.883, 6.143, 16.608], [8.318, 2.44, 16.154], [4.51, 8.137, 15.375], [10.228, 7.74, 14.369], [7.317, 10.231, 18.556], [4.376, 2.461, 14.266], [5.142, 0.852, 12.541], [10.119, 1.776, 15.208], [2.861, 9.309, 16.408], [7.27, 0.473, 16.5], [3.692, 7.847, 17.889], [7.735, 8.124, 19.639], [2.598, 3.497, 14.857], [8.187, 3.318, 12.369]]}, "structure_after_r2SCAN": {"cell_angstrom": [10.5, 10.5, 29.0], "elements": "O Si O O O O Si O O O Si O O O Si O O Si O Si O Si O O O Si O Si Si O Si Si O O O O Si O O O O O Si O O O O O Si Si Si Si O O O O O O O O Si O O Si Si Si O O Si O Si O Hf O O O Hf Hf Hf O O O Hf Hf O O O Hf Hf O O Hf O O O O Hf O O Hf Hf Hf O O O O O O Hf O Hf O O O O O Hf O Hf Hf O Hf O Hf O O O O O O Hf O Hf O O O O O Hf Hf O O O O O O O O O Lu O O O O O Ca Lu Lu Lu O Ca Lu Lu", "tags": "1010111101100101101110101000101111011100001000010010101001000001011011002222222111221221121211111221122211222111212121212121212122112212121112111111111111111111111", "positions_angstrom": [[5.432, 2.478, 16.701], [9.276, 6.598, 8.807], [1.294, 10.204, 9.902], [2.996, 5.014, 5.09], [0.324, 6.736, 12.137], [7.015, 9.964, 10.817], [9.458, 7.45, 11.471], [6.089, 9.239, 13.168], [1.563, 6.036, 6.821], [7.018, 4.491, 14.089], [0.016, 10.271, 10.823], [9.256, 2.443, 7.375], [2.486, 1.594, 8.814], [2.295, 10.993, 17.978], [8.118, 1.306, 7.264], [9.299, 0.731, 10.307], [3.197, 6.649, 11.428], [5.619, 5.34, 8.361], [3.525, 0.68, 11.19], [2.793, 0.356, 9.831], [9.492, 3.948, 10.786], [3.418, 9.474, 7.344], [3.423, 1.154, 15.614], [8.483, 7.932, 8.289], [6.47, 5.187, 16.712], [4.455, 5.193, 5.793], [5.246, 6.572, 5.431], [1.819, 4.564, 6.158], [4.804, 1.884, 15.281], [4.248, 5.209, 7.451], [0.586, 1.82, 12.539], [0.484, 3.701, 10.268], [1.058, 2.451, 11.136], [8.878, 6.422, 10.354], [0.328, 7.123, 8.754], [5.644, 7.72, 11.076], [6.042, 8.53, 14.682], [1.501, 4.923, 10.608], [0.644, 3.569, 8.662], [4.739, 2.2, 7.507], [10.146, 8.079, 6.379], [4.772, 8.794, 6.768], [6.75, 8.671, 11.78], [6.522, 4.073, 7.842], [7.016, 1.912, 6.23], [3.622, 9.763, 8.947], [6.17, 6.789, 7.889], [7.107, 2.004, 11.295], [5.922, 2.996, 6.751], [5.887, 7.631, 6.516], [7.678, 0.891, 10.246], [8.675, 8.676, 6.863], [9.924, 8.798, 10.824], [8.685, 10.321, 6.912], [0.483, 0.217, 12.32], [0.257, 4.085, 6.054], [2.465, 3.141, 6.679], [9.179, 10.895, 15.53], [2.119, 8.528, 7.197], [7.323, 1.287, 8.678], [10.026, 3.853, 7.508], [3.101, 0.407, 6.611], [5.366, 3.873, 5.491], [4.798, 6.344, 11.182], [0.922, 7.451, 7.26], [5.73, 5.494, 13.996], [4.37, 5.332, 14.846], [9.201, 5.213, 7.908], [1.785, 5.907, 11.811], [5.18, 5.407, 9.907], [3.167, 1.871, 7.359], [7.318, 8.254, 6.025], [9.633, 3.172, 22.255], [8.278, 10.175, 23.716], [3.028, 6.671, 23.725], [8.278, 6.671, 23.717], [9.646, 6.67, 22.248], [6.977, 4.919, 23.354], [9.646, 10.173, 22.246], [7.237, 9.076, 15.654], [1.048, 3.347, 16.429], [1.882, 6.313, 15.824], [1.731, 8.421, 23.355], [6.983, 8.422, 23.346], [9.67, 4.726, 14.341], [8.22, 1.435, 21.765], [5.828, 3.174, 23.783], [0.305, 3.411, 18.27], [2.992, 8.543, 19.649], [2.97, 4.914, 21.774], [9.538, 6.642, 16.191], [1.724, 1.423, 23.362], [6.388, 5.548, 19.298], [1.634, 10.268, 20.178], [3.707, 6.672, 20.123], [9.306, 8.621, 17.892], [5.64, 4.025, 18.096], [0.576, 3.172, 23.785], [5.499, 4.919, 21.97], [8.119, 4.841, 19.707], [2.916, 4.807, 19.643], [4.394, 6.672, 22.253], [0.25, 4.919, 21.972], [5.838, 6.677, 23.775], [3.824, 4.928, 17.85], [1.798, 2.956, 19.493], [2.982, 8.424, 21.771], [5.498, 1.426, 21.97], [4.382, 3.173, 22.262], [9.52, 3.243, 20.124], [2.98, 1.26, 19.68], [4.279, 3.193, 19.954], [5.839, 10.17, 23.776], [9.219, 4.827, 17.919], [5.509, 8.423, 21.959], [5.976, 0.921, 14.727], [6.977, 1.424, 23.354], [7.169, 3.049, 19.071], [4.393, 10.173, 22.254], [8.404, 1.453, 19.581], [3.02, 3.174, 23.743], [0.4, 10.051, 18.554], [8.221, 4.913, 21.766], [10.294, 6.76, 18.193], [0.587, 6.675, 23.779], [1.448, 2.291, 13.815], [3.027, 10.175, 23.727], [9.399, 10.209, 20.115], [0.25, 1.426, 21.971], [2.969, 1.435, 21.776], [0.387, 6.337, 14.51], [4.257, 10.177, 20.104], [1.725, 4.919, 23.361], [8.27, 3.174, 23.734], [0.767, 9.477, 16.514], [0.26, 8.422, 21.962], [5.364, 5.464, 12.411], [8.233, 8.424, 21.761], [9.404, 8.934, 15.783], [8.223, 4.866, 15.858], [9.974, 1.474, 18.208], [0.586, 10.169, 23.778], [1.149, 5.313, 18.784], [1.875, 5.264, 13.299], [9.222, 6.625, 19.916], [9.569, 2.219, 13.064], [8.081, 7.83, 12.265], [1.149, 8.078, 18.93], [6.39, 6.942, 14.417], [3.875, 6.642, 16.479], [8.37, 2.922, 16.137], [4.538, 8.554, 15.288], [10.249, 8.166, 14.201], [7.284, 10.796, 18.456], [4.42, 2.865, 14.049], [5.19, 1.101, 12.445], [10.152, 2.232, 15.191], [2.872, 9.798, 16.297], [7.304, 0.942, 16.386], [3.64, 8.366, 17.775], [7.715, 8.696, 19.503], [2.642, 3.84, 14.767], [8.194, 3.568, 12.321]]}, "run_times": ["melt and quench of 2 cells with the learned potential PET-MAD, 64 runs (163 atoms): 2,431 to 6,362 s each on 4 vCPUs (AMD EPYC, Intel Xeon).", "r²SCAN relaxation, 128 runs (163 atoms): 152 to 1,458 s each on 16 vCPUs (AMD EPYC, Intel Xeon).", "HSE06 single point, 4 runs (163 atoms): 861 to 1,273 s each on 16 vCPUs (AMD EPYC, Intel Xeon)."]}